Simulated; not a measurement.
{"formula": "Y2Mn3Si5", "space_group": "Cm", "property": "plasma frequency and Fermi velocity", "method": {"name": "r²SCAN", "program": "The DFT code and BoltzTraP2 26.3.1", "known_error": "In our tests on 28 metals, its plasma frequencies missed the measured ones by 13% in the median and were mostly too high, most of all in the magnets Fe and FeSn, at 1.7 and 2.6 times the measured."}, "notes": ["BoltzTraP2 interpolated the bands from 523 irreducible k-points. The sums over the Fermi surface are at 300 K, without spin–orbit coupling. The plasma frequency is Drude's, unscreened. All electrons are taken to have one mean free path λ, which isn't calculated. Correlations that make electrons heavier are left out.", "These are the figures of the magnetic order that is given, and can change much with that order.", "The remaining notes are on the crystal's structure and ground state.", "The crystal's structure is within 0.1 Å of space group C2/m.", "A non-collinear magnetic order, of which none was calculated, may be lower.", "r²SCAN can give a metal moments that are too large, or that the real one lacks, and can choose the wrong order."], "caution": "The crystal's structure or ground state is in some doubt; see the notes after the results.", "values": {"plasma_frequency_eV": 1.53, "rms_fermi_velocity_1e5_m_per_s": 1.82, "resistivity_times_mean_free_path_1e-16_ohm_m2": 42.1, "lowest_plasma_frequency_eV": 1.1, "highest_plasma_frequency_eV": 2.06, "resistivity_times_mean_free_path_along_best_axis_1e-16_ohm_m2": 24.0, "resistivity_times_mean_free_path_along_worst_axis_1e-16_ohm_m2": 76.2, "spin_polarisation_of_current_percent": -11}, "structure": {"cell": {"a": 15.361, "b": 5.472, "c": 9.567, "beta": 128.47}, "sites": [["Y", "2a", 0, 0, 0], ["Y", "2a", 0.2288, 0, 0.728], ["Y", "2a", 0.4974, 0, 0.5274], ["Y", "2a", 0.7272, 0, 0.2582], ["Mn", "2a", 0.0135, 0, 0.6878], ["Mn", "2a", 0.2209, 0, 0.4042], ["Mn", "2a", 0.5045, 0, 0.8504], ["Mn", "2a", 0.7159, 0, 0.5669], ["Mn", "4b", 0.3629, 0.2508, 0.1274], ["Si", "2a", 0.2652, 0, 0.2053], ["Si", "2a", 0.4606, 0, 0.0514], ["Si", "2a", 0.7643, 0, 0.8539], ["Si", "2a", 0.9598, 0, 0.3982], ["Si", "4b", 0.072, 0.2543, 0.3369], ["Si", "4b", 0.1554, 0.248, 0.9203], ["Si", "4b", 0.3642, 0.2724, 0.6285]], "relaxed_in": "r²SCAN", "starting_structure": "a calculated one from the Open Quantum Materials Database"}, "ground_state": {"method": "r²SCAN", "program": "dft", "energy_above_hull_meV_per_atom": 43, "magnetic_order": "ferrimagnetic", "kind_of_order_is_decided_in_this_method": false}, "notes_on_the_results": {"notes": ["The plasma frequency is 2.06 eV along b, 1.23 at 7° from a and 1.10 at 7° from the normal to the ab plane, with a root mean square of 1.53.", "The resistivity times λ is 24.0 × 10⁻¹⁶ Ω m² along b, 61.0 at 8° from a and 76.2 at 8° from the normal to the ab plane, with a harmonic mean of 42.1.", "The mean plasma frequency is 1.02 eV for the majority spin and 1.14 eV for the minority spin, which add in squares. In these sums the two spins have 0.19 and 0.24 states per eV and atom, with root-mean-square velocities of 1.82 and 1.81 × 10⁵ m/s. With one relaxation time, the current's spin polarisation is 11%, in favour of the minority spin.", "The remaining notes are on the crystal's structure and ground state.", "The crystal's relaxation began in space group Ibam with 20 atoms in the primitive cell, and didn't keep that symmetry.", "Another structure of this formula, one from the Materials Project in space group P4/mnc, lies 43 meV per atom below the crystal.", "The magnetic order is undecided, since the lowest states are too close to rank with confidence."]}, "run_times": {"this_property": ["r²SCAN single point with band energies, 5 runs (20 atoms, 288 k-points, spin-polarised): from 71 s (bands at 72 k-points) to 6.3 min (bands at 523 k-points) on 16 vCPUs, summing to 14 min.", "BoltzTraP2, band interpolation and Boltzmann transport, 3 runs (20 atoms, 14 bands): from 4 s (72 irreducible k-points) to 5 s (523 irreducible k-points) on 4 vCPUs (AMD EPYC), summing to 13 s.", "Together these used 3.8 vCPU-hours."]}}